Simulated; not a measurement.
{"formula": "GaAtCl", "space_group": "C2/m", "property": "refractive index and optical absorption", "method": {"name": "r²SCAN+rVV10 by independent particles, moved to HSE06's gap, without excitons, local fields, phonons or spin–orbit coupling", "program": "dft", "known_error": "In our tests on 54 crystals with direct gaps over 1.2 eV, it missed the refractive index measured below the gap by 3% on average, while Abbe numbers were about a quarter too high, and absorption near the edge was often only half the measured."}, "notes": ["Local fields would lower the index and the absorption most for light polarised perpendicular to its chains. If p, d or f levels of At form a band edge, spin–orbit coupling mixes them, which can shrink the spread between polarisations.", "The onsets share the error of HSE06's gap. We have no test against measurement on compounds of Po or At, and in our tests on 56 of Tl, Pb or Bi, HSE06 without spin–orbit coupling missed the measured gap by 0.5 eV on average, and was usually too wide.", "Coordinates of k are in the reciprocal axes of the conventional cell.", "The remaining notes are on the crystal's structure and ground state.", "Nearly all the compounds of At from which the hull is built are copies of like elements' compounds, so a missing competing phase is likelier than usual.", "Spin–orbit coupling, left out unless a result names it, is strong in At. In our r²SCAN tests it raised four astatides' formation energies by 0.2 eV per At atom, lowered KAtF₄'s by as much, and narrowed the astatides' gaps by up to 0.9 eV.", "The gap in r²SCAN+rVV10 is typically 20 to 30% too narrow, by our tests.", "With spin–orbit coupling a gap in r²SCAN+rVV10 is usually too narrow, so it needn't be nearer the real one than the gap without."], "caution": "Some of these results are doubtful; see the notes after them.", "values": {"refractive_index_at_long_wavelengths": 2.2, "electronic_permittivity": 4.82, "refractive_index_at_589_nm": 2.36, "refractive_index_at_589_nm_by_polarisation": {"at 51° from c": 2.05, "along b": 2.5, "at 34° from a": 2.51}, "birefringence_at_long_wavelengths": 0.343, "birefringence_at_589_nm": 0.462, "abbe_number": null, "onset_of_direct_absorption_at_1_per_μm_eV": 2.5, "onset_above_band_gap_eV": 0.04, "onset_of_direct_absorption_at_10_per_μm_eV": 3.41, "direct_absorption_at_589_nm_per_μm": 0, "efficiency_of_an_ideal_solar_cell_0.5_μm_thick_by_direct_absorption_percent": 11.8}, "structure": {"cell": {"a": 16.453, "b": 4.099, "c": 6.504, "beta": 107.09}, "sites": [["Ga", "4i", 0.0754, 0, 0.025], ["At", "4i", 0.3767, 0, 0.2011], ["Cl", "4i", 0.1623, 0, 0.3481]], "relaxed_in": "r²SCAN+rVV10", "starting_structure": "a guess, made by putting other elements into another crystal's structure, with its cell estimated from like compounds, by learned potentials and a fit to DFT's volumes"}, "ground_state": {"method": "r²SCAN+rVV10", "program": "dft", "energy_above_hull_meV_per_atom": 5, "magnetic_order": "none"}, "notes_on_the_results": {"notes": ["Every transition is moved up by 0.46 eV, which makes the least direct gap 2.46 eV, as in HSE06. That is also its band gap.", "The transition across r²SCAN+rVV10's least direct gap, at the zone-boundary point k = (1, 0, 0), is allowed: its Kane energy 2|p|²/m is 2.05 eV, as a mean over polarisations.", "Some polarisation reaches 1 per μm at 2.47 eV, and at 3.45 eV all of them do, a spread of 0.98 eV. The first polarisation lies at 31° from a and the last at 42° from c, 84° apart.", "Up to 9 eV, the mean ε₂, smoothed by 0.1 eV, has 5 peaks, of which the lowest in energy and the most prominent are 5.1 at 4.0 eV, 5.6 at 5.4 eV, 5.5 at 6.1 eV and 5.3 at 8.1 eV.", "The mean index rises by 0.1966 from 656 to 486 nm, for an Abbe number of 6.9, which doesn't count, since the crystal absorbs at or near those wavelengths.", "Sunlight (AM1.5G) offers 6.7 mA/cm² above the band gap of 2.46 eV, of which a film 500 nm thick on a mirror, with no reflection at its front, absorbs 6.0. With only the radiative loss of a perfect absorber with that gap, a film's efficiency would be 11.8%.", "Spin–orbit coupling, which is left out, narrows the least direct gap by 0.41 eV, and may move the onsets by as much. The absorption at 589 nm could then be much stronger. A solar cell's efficiency could be far from this one."]}, "run_times": {"this_property": ["HSE06 single point with band energies (6 atoms, 48 k-points, bands at 5 k-points): 29 s on 16 vCPUs (Intel Xeon).", "r²SCAN+rVV10 single point with independent-particle optics, 2 runs (6 atoms, 100 k-points): 41 s (1 k-point for the optics, 13 empty bands) and 7.3 min (37 empty bands, k·p interpolation between the k-points) on 4 vCPUs (Intel Xeon).", "Together these used 40 vCPU-minutes."]}}